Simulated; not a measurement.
{"formula": "Pu3O4Te", "space_group": "P4/mmm", "property": "relaxed structure and formation energy", "method": {"name": "r²SCAN", "program": "dft", "known_error": "On compounds of Pa to Cm in our tests, with or without rVV10, it missed over 50 measured formation enthalpies by 0.07 to 0.08 eV per atom and 147 volumes by 2.2% on average."}, "notes": ["A learned potential took the relaxation's first steps, and DFT finished it. No distortion of lower symmetry was looked for, except any that an order of spins or orbitals brings, so the crystal may be unstable against one.", "The values with spin–orbit coupling rest on a further run, with no atom moved and the spins started along c. All the others leave it out. With Pa to Cm we haven't tested the coupling's effect on the formation energy against measurement, and it can differ much between functionals and between programs.", "The hull is built from a list of measured and predicted phases of these elements, in the same method. Most of those were relaxed by a learned potential and then loosely by DFT, which in a few left the potential's cell as it was.", "In our tests the cohesive energies of Th to Cm missed by up to 1 eV per atom.", "The density takes Pu's mass number as 244.", "The states at the Fermi level are averaged over about 0.1 eV.", "A label such as Pu1 counts that element's sites, in the structure's order.", "Our list of phases has no other structure of this formula, so none was compared.", "A partly filled 5f shell has several states in r²SCAN, and a calculation can end in one that is up to 0.1 eV per atom above the lowest, with another gap and another ranking of the magnetic orders. In our tests, r²SCAN's volumes for metals with moments on plutonium ran from 6% too small to 10% too large.", "The moments on plutonium are the spins alone, without the orbital moment, which opposes the spin and is usually as large or larger. The real moments on plutonium, and their order, may be quite different, and in many such metals they vanish. With five 5f electrons plutonium's real moment is about 1 μB at most, and with six it is zero, so a larger spin here doesn't mean a larger real moment.", "Plutonium has no stable isotope, so this crystal is radioactive.", "DFT can miss strong correlation in the 5f bands of plutonium, so the real states at the Fermi level may be quite different.", "Without a U, r²SCAN can turn an insulating oxide or halide with moments into a metal.", "r²SCAN can give a metal moments that are too large, or that the real one lacks, and can choose the wrong order."], "caution": "Some of these results are doubtful; see the notes after them.", "values": {"formation_energy_eV_per_atom": -3.185, "energy_above_hull_meV_per_atom": 0, "cohesive_energy_eV_per_atom": 6.1, "band_gap_eV": 0.0, "states_at_fermi_level_per_eV_per_atom": 0.77, "unenhanced_sommerfeld_coefficient_mJ_per_K2_per_mol_of_atoms": 1.82, "density_g_per_cm3": 10.87, "volume_Å3_per_atom": 17.63, "magnetic_order": "ferromagnetic", "kind_of_order_is_decided_in_this_method": false, "net_moment_μB_per_formula_unit": 14.0, "formation_energy_with_spin_orbit_eV_per_atom": -3.197, "band_gap_with_spin_orbit_eV": 0.0, "states_at_fermi_level_with_spin_orbit_per_eV_per_atom": 0.59, "dimensions_of_bonding": 3, "is_polar": false, "nearest_neighbours_Å": {"Pu–O": 2.28, "Pu–Te": 3.44}, "neighbours": {"Pu1": "8 O at 2.40 Å [PuO₈ cube]", "Pu2": "4 O at 2.28 Å and 4 Te at 3.44 Å [PuO₄Te₄ square antiprism]", "O": "4 Pu (2 at 2.28 and 2 at 2.40 Å)", "Te": "8 Pu at 3.44 Å"}, "shortest_distances_of_other_pairs_Å": {"Pu–Pu": 3.76}, "lowest_mixture_of_other_formulas": [{"formula": "Pu2O2Te", "space_group": "I4/mmm", "share_of_atoms": 0.625, "formation_energy_eV_per_atom": -2.911, "structure_is_from": "the Materials Project"}, {"formula": "PuO2", "space_group": "Fm-3m", "share_of_atoms": 0.375, "formation_energy_eV_per_atom": -3.581, "structure_is_from": "the Materials Project"}], "energy_above_that_mixture_meV_per_atom": -23}, "structure": {"cell": {"a": 3.94, "c": 9.089}, "sites": [["Pu", "1a", 0, 0, 0], ["Pu", "2h", 0.5, 0.5, 0.2773], ["O", "4i", 0, 0.5, 0.1515], ["Te", "1b", 0, 0, 0.5]], "relaxed_in": "r²SCAN", "before_relaxation": {"source": "a calculated one from the Alexandria database", "space_group": "P4/mmm", "cell": {"a": 3.914, "c": 9.081}, "sites": [["Pu", "1a", 0, 0, 0], ["Pu", "2h", 0.5, 0.5, 0.276], ["O", "4i", 0, 0.5, 0.1515], ["Te", "1b", 0, 0, 0.5]]}}, "notes_on_the_results": {"notes": ["Through its 8 O, Pu1 shares edges with 12 Pu. Through its 4 O and 4 Te, Pu2 shares faces with 5 Pu, edges with 8 Pu, and corners with 8 Pu.", "The formation energy is relative to distorted δ-Pu (not its usual form, antiferromagnetic in r²SCAN, unlike the real metal), O₂ molecules and trigonal Te.", "The relaxed crystal is itself among the listed phases, one from Alexandria.", "The magnetic order is undecided, since an order that lay near or below parallel spins in rougher runs has no final run on this structure.", "A distortion to a lower symmetry strains the crystal by up to 0.7% and shifts atoms by up to 0.08 Å, which is averaged out in the structure that is given. Before that averaging, Pu2 has 4 O (1 at 2.23, 2 at 2.28 and 1 at 2.32 Å); Pu1 has 8 O (2 at 2.38, 4 at 2.41 and 2 at 2.42 Å).", "Spin–orbit coupling's change in the states at the Fermi level is so large that it may come from a sharp peak in the density of states, and is then unreliable."]}, "run_times": {"relaxation_and_ground_state": ["The learned potential PET-OMat, first guess at the structure, which DFT may not use (8 atoms): 13 s on 4 vCPUs (AMD EPYC).", "r²SCAN single point, 13 runs (spin-polarised): from 39 s (8 atoms, 72 k-points) to 6.7 min (16 atoms, 64 k-points, light settings) on 4 vCPUs, summing to 28 min.", "r²SCAN single point, 9 runs (spin-polarised): from 22 s (16 atoms, 64 k-points, light settings) to 3.2 min (16 atoms, 384 k-points) on 16 vCPUs, summing to 12 min.", "r²SCAN relaxation (8 atoms, 294 k-points, spin-polarised, 6 steps): 71 s on 4 vCPUs (AMD EPYC 9R45).", "r²SCAN relaxation, 7 runs (16 atoms, spin-polarised): from 2.3 min (384 k-points, 2 steps) to 13 min (384 k-points, 7 steps) on 16 vCPUs, summing to 43 min.", "r²SCAN single point with band energies, 2 runs (8 atoms, 648 k-points, spin-polarised): 52 s (bands at 421 k-points) and 79 s (bands at 25 k-points) on 16 vCPUs.", "r²SCAN single point with density of states (8 atoms, 128 k-points, 1,024-point k-mesh for the density of states, spin-polarised): 31 s on 16 vCPUs (Intel Xeon).", "r²SCAN+SOC single point with density of states (8 atoms, 128 k-points, 1,024-point k-mesh for the density of states): 4.2 min on 16 vCPUs (Intel Xeon).", "Together these used 18 vCPU-hours."]}}